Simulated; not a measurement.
{"formula": "Ba2CeThO6", "space_group": "P2_1/c", "property": "refractive index and optical absorption", "method": {"name": "r²SCAN by independent particles, moved to HSE06's gap, without excitons, local fields, phonons or spin–orbit coupling", "program": "dft", "known_error": "In our tests on 54 crystals with direct gaps over 1.2 eV, it missed the refractive index measured below the gap by 3% on average, while Abbe numbers were about a quarter too high, and absorption near the edge was often only half the measured."}, "notes": ["r²SCAN misplaces the f levels of Ce, so the transitions from or to them are unreliable.", "The onsets share the error of HSE06's gap. In our three tests on gaps that end in an empty f level, HSE06 without spin–orbit coupling lay 0 to 1.1 eV above the measured optical gap.", "The remaining notes are on the crystal's structure and ground state.", "The gap in r²SCAN is typically 20 to 30% too narrow, by our tests.", "With spin–orbit coupling a gap in r²SCAN is usually too narrow, so it needn't be nearer the real one than the gap without."], "caution": "Some of these results are doubtful; see the notes after them.", "structure": {"cell": {"a": 6.3, "b": 6.319, "c": 10.894, "beta": 125.22}, "sites": [["Ba", "4e", 0.2413, 0.0275, 0.7498], ["Ce", "2a", 0, 0, 0], ["Th", "2d", 0.5, 0, 0.5], ["O", "4e", 0.1664, 0.2183, 0.4533], ["O", "4e", 0.2341, 0.7131, 0.4535], ["O", "4e", 0.3332, 0.0233, 0.2469]], "relaxed_in": "r²SCAN", "starting_structure": "a calculated one from the Alexandria database"}, "values": {"refractive_index_at_long_wavelengths": 1.98, "electronic_permittivity": 3.92, "refractive_index_at_589_nm": 2.02, "refractive_index_at_589_nm_by_polarisation": {"perpendicular to the ab plane": 2.02, "along b": 2.02, "along a": 2.04}, "birefringence_at_long_wavelengths": 0.018, "birefringence_at_589_nm": 0.019, "abbe_number": 32, "onset_of_direct_absorption_at_1_per_μm_eV": 4.53, "onset_above_band_gap_eV": 0.44, "onset_of_direct_absorption_at_10_per_μm_eV": 4.86, "direct_absorption_at_589_nm_per_μm": 0, "efficiency_of_an_ideal_solar_cell_0.5_μm_thick_by_direct_absorption_percent": 0.0}, "ground_state": {"method": "r²SCAN", "program": "dft", "energy_above_hull_meV_per_atom": 8, "magnetic_order": "none"}, "notes_on_the_results": {"notes": ["Every transition is moved up by 1.70 eV, which makes the least direct gap 4.10 eV, as in HSE06. That is also its band gap, to within 0.02 eV.", "The transition across r²SCAN's least direct gap, at Γ, is forbidden or nearly so: its Kane energy 2|p|²/m is under 0.01 eV. The first transition at that point whose mean Kane energy is 1 eV or more lies 2.62 eV higher.", "Direct absorption that is under 1 per μm, but can still matter in a thick piece, begins at the least direct gap of 4.10 eV.", "The polarisations' onsets lie close together: their spread, from where one reaches 1 per μm to where all do, is 0.02 eV.", "Up to 11 eV, the mean ε₂, smoothed by 0.1 eV, has peaks of 3.2 at 5.4 eV and 6.9 at 8.9 eV.", "Spin–orbit coupling, which is left out, narrows the least direct gap by 0.40 eV, and may move the onsets by as much."]}, "run_times": {"this_property": ["HSE06 single point with band energies (20 atoms, 36 k-points, bands at 6 k-points): 3.2 min on 16 vCPUs (AMD EPYC).", "r²SCAN single point with independent-particle optics (20 atoms, 60 k-points, 219 bands, k·p interpolation between the k-points): 5.6 min on 4 vCPUs (Intel Xeon).", "r²SCAN single point with independent-particle optics (20 atoms, 60 k-points, 1 k-point for the optics, 99 empty bands): 1.9 min on 4 vCPUs (Intel Xeon).", "Together these used 81 vCPU-minutes."]}}